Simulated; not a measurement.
{"formula": "Sr2PtNpO6", "space_group": "C2/m", "property": "relaxed structure and formation energy", "method": {"name": "r²SCAN", "program": "dft", "known_error": "On compounds of Pa to Cm in our tests, with or without rVV10, it missed over 50 measured formation enthalpies by 0.07 to 0.08 eV per atom and 147 volumes by 2.2% on average."}, "notes": ["A learned potential took the relaxation's first steps, and DFT finished it. No distortion of lower symmetry was looked for, except any that an order of spins or orbitals brings, so the crystal may be unstable against one.", "The values with spin–orbit coupling rest on a further run, with no atom moved and the spins started along c. All the others leave it out. With Pa to Cm we haven't tested the coupling's effect on the formation energy against measurement, and it can differ much between functionals and between programs.", "The hull is built from a list of measured and predicted phases of these elements, in the same method. Most of those were relaxed by a learned potential and then loosely by DFT, which in a few left the potential's cell as it was.", "In our tests the cohesive energies of 22 transition metals missed by 0.4 eV per atom on average, and a compound carries its elements' errors in proportion.", "In our tests the cohesive energies of Th to Cm missed by up to 1 eV per atom.", "A label such as O1 counts that element's sites, in the structure's order.", "The formation energy is relative to fcc Sr (ferromagnetic in r²SCAN, unlike the real metal; the moments lower that metal by about 8 meV per Sr atom), fcc Pt, α-Np and O₂ molecules.", "Our list of phases has no other structure of this formula, so none was compared.", "A partly filled 5f shell has several states in r²SCAN, and a calculation can end in one that is up to 0.1 eV per atom above the lowest, with another gap and another ranking of the magnetic orders.", "The moments on neptunium are the spins alone, without the orbital moment, which opposes the spin and is usually as large or larger. The real moments on neptunium, and their order, may be quite different, or they may vanish.", "Neptunium has no stable isotope, so this crystal is radioactive.", "Its gap is called direct or indirect in the zone of the magnetic cell, which is twice as large as the crystal's primitive cell and folds its bands. r²SCAN puts the filled 5f levels of neptunium too high and the empty ones too low, so the real gap may be much wider than r²SCAN's, as it was by 1.5 to 2 eV in our tests of three dioxides.", "r²SCAN can choose the wrong magnetic order, or give one to a crystal that really has none."], "caution": "Some of these results are doubtful; see the notes after them.", "structure": {"cell": {"a": 11.11, "b": 5.644, "c": 5.14, "beta": 111.26}, "sites": [["Sr", "4i", 0.232, 0, 0.7083], ["Pt", "2a", 0, 0, 0], ["Np", "2d", 0, 0.5, 0.5], ["O", "4i", 0.3259, 0, 0.2191], ["O", "8j", 0.0789, 0.2408, 0.302]], "relaxed_in": "r²SCAN", "before_relaxation": {"source": "a calculated one from the Alexandria database", "space_group": "C2/m", "cell": {"a": 11.253, "b": 5.683, "c": 5.248, "beta": 112.52}, "sites": [["Sr", "4i", 0.2346, 0, 0.7093], ["Pt", "2a", 0, 0, 0], ["Np", "2d", 0, 0.5, 0.5], ["O", "4i", 0.3249, 0, 0.2151], ["O", "8j", 0.0775, 0.2412, 0.3048]]}}, "values": {"formation_energy_eV_per_atom": -2.697, "energy_above_hull_meV_per_atom": 47, "cohesive_energy_eV_per_atom": 5.76, "band_gap_eV": 0.96, "gap_is_direct": false, "least_direct_gap_eV": 1.04, "density_g_per_cm3": 7.78, "volume_Å3_per_atom": 15.02, "magnetic_order": "antiferromagnetic", "kind_of_order_is_decided_in_this_method": false, "net_moment_μB_per_formula_unit": 0.0, "formation_energy_with_spin_orbit_eV_per_atom": -2.725, "band_gap_with_spin_orbit_eV": 0.95, "dimensions_of_bonding": 3, "is_polar": false, "nearest_neighbours_Å": {"Np–O": 1.95, "Pt–O": 2.01, "Sr–O": 2.45}, "neighbours": {"Sr": "7 O (5 at 2.45 to 2.58 and 2 at 2.95 Å) [1 more O at 3.05 Å]", "Pt": "4 O at 2.01 Å [PtO₄ square, angles 85 to 95°]", "Np": "6 O (2 at 1.95 and 4 at 2.14 Å) [NpO₆ octahedron, angles 83 to 97°]", "O1": "1 Np at 1.95 Å and 3 Sr (1 at 2.45 and 2 at 2.95 Å)", "O2": "1 Pt at 2.01 Å, 1 Np at 2.14 Å and 2 Sr at 2.55 and 2.58 Å"}, "shortest_distances_of_other_pairs_Å": {"Sr–Pt": 3.42, "Sr–Np": 3.51, "Sr–Sr": 3.65, "Pt–Np": 3.82}, "lowest_mixture_of_other_formulas": [{"formula": "Sr2NpO5", "space_group": "P2_1/c", "share_of_atoms": 0.533, "formation_energy_eV_per_atom": -3.284, "structure_is_by_analogy": true}, {"formula": "SrPt2O4", "space_group": "P-1", "share_of_atoms": 0.233, "formation_energy_eV_per_atom": -1.447, "structure_is_by_analogy": true}, {"formula": "SrNpO4", "space_group": "Pbcm", "share_of_atoms": 0.2, "formation_energy_eV_per_atom": -3.276, "structure_is_by_analogy": true}, {"formula": "Pt", "share_of_atoms": 0.033}], "energy_above_that_mixture_meV_per_atom": 47}, "notes_on_the_results": {"notes": ["Through its 7 O, Sr shares edges with 4 Sr, 1 Pt and 3 Np, and corners with 2 Sr, 2 Pt and 1 Np. Through its 4 O, Pt shares edges with 2 Sr, and corners with 4 Sr and 4 Np. Through its 6 O, Np shares edges with 6 Sr, and corners with 2 Sr and 4 Pt.", "The magnetic order is undecided, since the lowest states are too close to rank with confidence.", "The gap depends on the order: in r²SCAN and on the same k-points, another state, with a net moment of 1.0 μB per formula unit, has a gap that is 0.08 eV narrower."]}, "run_times": {"relaxation_and_ground_state": ["The learned potential PET-OMat, first guess at the structure, which DFT may not use (10 atoms): 6 s on 4 vCPUs (AMD EPYC).", "r²SCAN single point, 7 runs: from 12 s (10 atoms, 80 k-points, light settings) to 55 s (10 atoms, 96 k-points, spin-polarised, light settings) on 4 vCPUs (Intel Xeon), summing to 4.5 min.", "r²SCAN single point, 14 runs (spin-polarised): from 8 s (20 atoms, 48 k-points, light settings) to 82 s (20 atoms, 50 k-points, light settings) on 16 vCPUs, summing to 6.7 min.", "r²SCAN relaxation (10 atoms, 135 k-points, spin-polarised, 7 steps): 29 s on 16 vCPUs (AMD EPYC).", "r²SCAN single point with band energies, 4 runs (20 atoms, spin-polarised): from 13 s (48 k-points, bands at 12 k-points) to 3.0 min (168 k-points, bands at 260 k-points) on 16 vCPUs, summing to 5.2 min.", "r²SCAN+SOC single point with band energies (20 atoms, 48 k-points, bands at 12 k-points): 2.0 min on 16 vCPUs (AMD EPYC).", "Together these used 4.1 vCPU-hours."]}}